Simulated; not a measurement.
{"formula": "Ba2GeSb4S10", "space_group": "P4_2/mbc", "property": "point defect", "of": {"defect": "As on Ge's site"}, "method": {"name": "r²SCAN+rVV10 supercell at one k-point, searched from several starting structures in PBEsol, corrected for its size, and set against HSE06's band edges", "program": "VASP 6.6.1, with our DFT code for the band edges and the permittivity, and pydefect 0.10.1 for the correction"}, "notes": ["Charges from +1 to −1 were calculated, in a supercell of 68 atoms whose images lie 11.4 Å apart. There, at one mean-value k-point, away from Γ, VASP relaxed eleven defect structures with PBEsol, and then, with r²SCAN+rVV10, the best at each charge that the defect held. A relaxation stops, often at its first step in the second functional, once it is predicted to gain under 4 meV more in the first or 8 meV in the second, and that gain is counted. One that runs out of steps may have up to 50 meV left. The size correction (after Kumagai and Oba) uses a static permittivity of 18 to 26 by axis.", "Only the nearest neighbours are listed, so longer bonds may be left out.", "The remaining notes are on the crystal's structure and ground state.", "The gap in r²SCAN+rVV10 is typically 20 to 30% too narrow, by our tests."], "structure": {"cell": {"a": 11.393, "c": 13.569}, "sites": [["Ba", "8g", 0.2334, 0.7334, 0.25], ["Ge", "4b", 0, 0, 0.25], ["Sb", "8h", 0.039, 0.845, 0], ["Sb", "8h", 0.1309, 0.4126, 0], ["S", "8h", 0.2306, 0.7437, 0], ["S", "16i", 0.0192, 0.1531, 0.3492], ["S", "16i", 0.021, 0.3185, 0.1335]], "relaxed_in": "r²SCAN+rVV10", "starting_structure": "a measured one from the Crystallography Open Database"}, "values": {"host_band_gap_eV": 1.85, "stable_charges": [1, -1], "transition_levels": [{"charges": "+1/-1", "above_valence_band_eV": 1.16, "below_conduction_band_eV": 0.7}], "formation_energy_with_fermi_level_at_valence_band_top_eV": {"+1": -0.62, "0": 0.78, "-1": 1.7}, "formation_energy_with_fermi_level_in_mid_gap_eV": 0.31, "growth_for_these_energies": {"favours_the_defect": "most", "chemical_potentials_from_elements_at_0_K_eV": {"As": -0.43, "Ge": -1.35}, "in_equilibrium_with": ["elemental S", "solid BaSb₂S₄ from the Materials Project", "solid As₂S₃ from the Materials Project"]}, "capture_of_a_carrier": {"charge_before": 0, "captures": "electron", "zero_phonon_line_eV": 0.93, "relaxation_energy_eV": 0.7, "mean_phonon_energy_meV": 24, "huang_rhys_factor": 29.5, "classical_barrier_to_nonradiative_capture_eV": 0.02, "emission_peak_if_radiative_eV": null, "emission_width_at_300_K_eV": null}}, "ground_state": {"method": "r²SCAN+rVV10", "program": "our DFT code", "energy_above_hull_meV_per_atom": 0, "magnetic_order": "none"}, "notes_on_the_results": {"notes": ["Aligned by the mean electrostatic potential, HSE06's valence-band top lies 0.27 eV below r²SCAN+rVV10's, and its conduction-band bottom 0.18 eV above r²SCAN+rVV10's, whose gap is 1.41 eV with the supercell's settings. These values leave out spin–orbit coupling, which hardly changes the ground state's gap. Unless it is said below, a deep level stays put while those edges move, so its depth changes by that edge's shift.", "The level (+1/−1) takes more than one electron at once (negative U), and there the charge 0 lies 0.24 eV higher.", "At a charge of +1, it has 4 S at 2.18 Å, where Ge had 4 S at 2.21 Å. At a charge of −1, it has 4 S at 2.30 to 2.75 Å, where Ge had 4 S at 2.21 Å.", "At a charge of 0 the defect can capture an electron from the conduction-band bottom, which frees 0.93 eV. The atoms then move, by 5.9 amu^½ Å in mass-weighted distance, and give 0.70 eV to phonons, so the emission peaks at 0.23 eV. Of that relaxation, 0.15 eV is the correction for the cell's size, mostly for the ions' polarisation beyond it. The motion and its forces are only those within the cell. By the forces that set off that motion, the phonons' mean energy is 24 meV, and so the Huang–Rhys factor is 29. That makes the band 0.30 eV wide at half its height in the cold, and 0.46 eV at 300 K. The two states' parabolas cross 0.02 eV up, which is the classical barrier to capture without light. Any error in HSE06's gap passes into these energies. This capture is at the level (0/−1), 0.92 eV above the valence-band top and 0.93 eV below the conduction-band bottom. That isn't among the levels above, since the state at a charge of 0 misses being stable by 0.24 eV where it comes nearest. In that state, with one unpaired electron and 70% of the atoms' spin on one As and four S, it has 4 S at 2.28 Å, where Ge had 4 S at 2.21 Å. Stiff modes rule the phonons' mean energy, so the Huang–Rhys factor is a lower bound. By these energies so much of what the capture frees goes to phonons that it would hardly give light, so its peak and width are only for information. The electron is taken from its band's edge, though by this method it first traps itself in this crystal, by perhaps 0.22 eV, which would lower the zero-phonon line by as much. In our tests in GaN, this method's emission peaks were 0.15 to 0.9 eV too low.", "With the Fermi level less than 0.62 eV above the valence-band top, or less than 0.16 eV below the conduction-band bottom, its energy is below zero, so it would form until it had pushed the Fermi level back."], "on_the_method": {"known_error": "Twenty donors' levels were 0.15 eV from measured ones on average, but the seven deeper than 0.1 eV were 0.4 off and the worst 1.4; formation energies were 0.5 eV off for Schottky and Frenkel pairs, nearly all in halides, and a like calculation of neutral oxygen vacancies was 0.8 eV off."}}, "run_times": {"this_property": ["Our DFT code, r²SCAN single point, 2 runs (68 atoms): 13 s (8 k-points) and 27 s (36 k-points) on 16 vCPUs (AMD EPYC).", "Our DFT code, r²SCAN single point with band energies, 3 runs (68 atoms): from 19 s (8 k-points, bands at 3 k-points) to 44 s (8 k-points, bands at 21 k-points) on 16 vCPUs (AMD EPYC), summing to 94 s.", "Our DFT code, HSE06 single point (68 atoms, 2 k-points): 6.5 min on 32 vCPUs (AMD EPYC).", "Our DFT code, r²SCAN DFPT Γ-point phonons, permittivity and Born charges with their ground state (68 atoms, 3×3×3 k-mesh, further k-points of its own for the field's response): 12 min on 16 vCPUs (AMD EPYC).", "pydefect, finite-size charge corrections, 12 runs: 2 to 4 s each on 4 vCPUs, summing to 33 s.", "Its runs, timed or not, include those on the perfect crystal, and any on an element, but not those behind its hull of competing phases."]}}